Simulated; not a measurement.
{"formula": "TmZnSn2", "space_group": "P4/nmm", "property": "electric field gradients and quadrupole couplings", "method": {"name": "r²SCAN", "program": "our DFT code", "known_error": "In our tests on 74 crystals, 83 quadrupole couplings of various elements lay typically 10% from the measured ones, and within 25% four times in five, though small ones can be far off."}, "notes": ["The gradients are for atoms at rest. Vzz is the tensor's principal value of largest size. A coupling is the size of eQVzz/h, for the isotope's tabulated quadrupole moment Q (Stone, IAEA, INDC(NDS)-0833, 2021). A site's number counts its element's sites in the structure's order.", "Spin–orbit coupling is left out, which can move the gradients at and beside Sn. In our tests it moved some heavy elements' by next to nothing, and Bi's in Bi₂Se₃ by over half.", "In our tests on five metals of lanthanides with 4f in the core, each relaxed in both codes, our DFT code's and VASP's gradients at atoms other than the lanthanide and Pt differed by up to a quarter, and small ones and their asymmetries by more.", "Any hyperfine field from the 4f moments of Tm is left out.", "The remaining notes are on the crystal's structure and ground state.", "Tm is calculated as trivalent, with its 4f electrons held in the core, so their moment and levels are left out. Its PAW file is pslibrary's, regenerated with an added f projector that was set by agreement with VASP.", "r²SCAN puts grey tin, the reference for Sn, about 0.1 eV per atom too far below white tin, the metal (against the real difference in Mehl et al., arXiv:2010.07168). So a metal's formation energy can be about 0.1 eV too high for each Sn atom, as our fit to measured intermetallics also finds, with a wide scatter. That changes its energy above the hull only where elemental Sn is a competing phase.", "The ground state's values with spin–orbit coupling are our DFT code's without it, plus the changes that VASP finds in r²SCAN, since our DFT code can't add it with our PAW files that hold 4f electrons in the core."], "caution": "Some of these results are doubtful; see the notes after them.", "structure": {"origin_choice": 2, "cell": {"a": 4.3, "c": 9.745}, "sites": [["Tm", "2c", 0.25, 0.25, 0.2496], ["Zn", "2a", 0.75, 0.25, 0], ["Sn", "2b", 0.75, 0.25, 0.5], ["Sn", "2c", 0.25, 0.25, 0.8179]], "relaxed_in": "r²SCAN", "starting_structure": "a calculated one from the Materials Project"}, "values": {"sites": {"Tm": {"Vzz_1e21_V_per_m2": null}, "Zn": {"Vzz_1e21_V_per_m2": -1.58, "asymmetry": 0.0, "Vzz_axis": "along c", "isotope": "67Zn", "quadrupole_coupling_size_MHz": 4.65, "highest_NQR_line_MHz": 1.4}, "Sn1": {"Vzz_1e21_V_per_m2": -15.7, "asymmetry": 0.0}, "Sn2": {"Vzz_1e21_V_per_m2": 17.4, "asymmetry": 0.0}}}, "ground_state": {"method": "r²SCAN", "program": "our DFT code", "energy_above_hull_meV_per_atom": 33, "magnetic_order_without_4f_moments": "none"}, "notes_on_the_results": {"notes": ["In 10²¹ V/m², Vzz comes out as +0.64 (asymmetry 0.00) at Tm. That isn't given as a value, since the 4f electrons are frozen as a round shell, which leaves out their own gradient.", "At Sn1 and Sn2, a coarser mesh of k-points may change the gradient by up to a quarter, or by 0.04 × 10²¹ V/m² where it is small."]}, "run_times": {"this_property": ["Our DFT code, r²SCAN single point with electric field gradients (8 atoms, 2,250 k-points): 17 s on 16 vCPUs (AMD EPYC).", "Our DFT code, r²SCAN single point with electric field gradients (8 atoms, 1,024 k-points): 20 s on 4 vCPUs (AMD EPYC).", "Together these used 5.9 vCPU-minutes."]}}